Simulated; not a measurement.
{"title": "Br* + H* → HBr(g), at facing atoms of two dimer rows (Si–Br and Si–H) on otherwise H-covered Si(001)-2×1", "sort": "recombinative desorption", "process": "epitaxy on Si from the vapour, or its doping, pretreatment or contamination", "equation": "Br* + H* → HBr(g)", "surface": "H-covered Si(001)-2×1: rows of dimers, eight to a cell. Each dangling bond bears H, except at the reacting site. The site is facing atoms of two dimer rows (Si and Si), of which the first bears Br and the second H. In the equation, * marks a group on the surface.", "series": [{"series": "recombinative desorption, as the reaction changes (crystal: Si; face: (001)-2×1; cover of the other sites: H; site: facing atoms of two dimer rows)", "what_changes": "the reaction", "here": "Br* + H* → HBr(g), at facing atoms of two dimer rows (Si–Br and Si–H)"}, {"series": "recombinative desorption, as the site changes (reaction: Br* + H* → HBr(g); crystal: Si; face: (001)-2×1; cover of the other sites: H)", "what_changes": "the site", "here": "at facing atoms of two dimer rows (Si–Br and Si–H)"}, {"series": "recombinative desorption, as the cover of the other sites changes (reaction: Br* + H* → HBr(g); crystal: Si; face: (001)-2×1; at facing atoms of two dimer rows (Si–Br and Si–H))", "what_changes": "the cover of the other sites", "here": "H"}, {"series": "recombinative desorption, as the crystal changes (reaction: Br* + H* → HBr(g); face: (001)-2×1; cover of the other sites: H; site: facing atoms of two dimer rows)", "what_changes": "the crystal", "here": "Si, at facing atoms of two dimer rows (Si–Br and Si–H)"}, {"series": "recombinative desorption, as the site's atoms change (reaction: Br* + H* → HBr(g); crystal: Si; face: (001)-2×1; cover of the other sites: H; site: facing atoms of two dimer rows)", "what_changes": "the site's atoms", "here": "at facing atoms of two dimer rows (Si–Br and Si–H)"}], "method": {"slab": "The slab has 7 atomic layers, and was built at the bulk's r²SCAN+rVV10 lattice constants. Its lowest two layers are held, as is the underside's ending of H. The top's reconstruction and cover were chosen, and weren't tested against others. For this record DFT relaxed all but the 64 held atoms of the slab's 160 (Si₁₁₂H₄₇Br), in a periodic cell of 15.37 by 15.37 Å at 90° (2.36 nm²) that is 25 Å high. Any DFT that went into making the slab beforehand, as for its lattice constants, was done in our DFT code, another plane-wave PAW code.", "dft": "Plane-wave PAW DFT in VASP 6.6.1, with a cutoff of 500 eV, the single k-point (0.25, 0.25), Gaussian smearing of 0.02 eV and a dipole correction. Each gas is one molecule in a box, at the same cutoff. The PAW datasets are VASP's Br_GW, H_GW and Si, whose projectors are applied in real space on slabs. Structures were converged on r²SCAN+rVV10's own forces, to 0.03 eV/Å unless a doubt says otherwise, by our optimiser, in which a learned potential only chooses the next point. Each energy is then a single point from a fresh start, with its total moment held at a whole number. Where a closed shell on a slab had orbitals that polarise easily, or a narrow gap, a start with opposed moments was tried too, and a triplet if that won, if the gap was narrow or, in r²SCAN+rVV10, if one atom had filled and empty levels close together. A molecule with a small gap was tried at other total moments. Other methods began from r²SCAN+rVV10's moments, and on a slab kept an open shell's total. The lowest state is given, and that search can miss a lower one. The values in HSE06-D3(BJ), rev-vdW-DF2 and RPBE are such single points on r²SCAN+rVV10's structures, and not those methods' own minima or saddles. RPBE has no dispersion term, so can put a state that dispersion binds, as it does a large adsorbed molecule, far too high. Short launches in RPBE start each run, seed its spins, and print the charges of r²SCAN+rVV10's orbitals, which they then hold still. Their energies and forces, of which VASP can warn, aren't used.", "search": "Paths were searched with the potential PET-MAD (PET-MAD-S 1.6, learned from r²SCAN without spin), with D3(BJ) added. From 1 choice of reacting atoms it relaxed 80 poses with the bonds half made, tried to climb from 1 of them to saddles, and drove the bonds from 10 other starts, and found 10 paths, repeats included. One of the lowest paths was then tried in DFT. A lower path, or another reaction altogether, may exist.", "zero_point_terms": "They are harmonic, from the vibrations of 12 atoms at and around the reacting bonds, with all the others held. Each is for r²SCAN+rVV10's own states, and needn't suit a method whose value is between others. DFT's are from central differences of 0.03 Å, which soften the turning of an X–H, so that a free H₂'s or HF's reads up to about 200i cm⁻¹. "}, "known_errors": ["This sort of step missed our check against measurements. Against 6 measured barriers to the desorption of H₂ from Si, Ge and diamond, and of HCl and HBr from Ge, with zero-point terms added and the lowest of our mechanisms for each, r²SCAN+rVV10 was off by 0.33 eV on average (15% of their mean size), and too high in 4. On the same structures the error was 0.34 eV (15%) in HSE06-D3(BJ), 0.43 eV (19%) in rev-vdW-DF2, 0.49 eV (21%) in RPBE. Of 8 differences over 0.3 eV between those cases, r²SCAN+rVV10 had the right sign in 8, and was off by 0.63 eV (39%) on average. Most of the references rest on desorption peaks with an assumed prefactor, and are uncertain by about 15%. The largest misses, on diamond, are each for one mechanism. These checks, and any counts of repeated searches, are from calculations in our DFT code, another code. On our DFT code's structures for 81 cases, VASP's barriers and energies differed from that code's by a mean 0.016 eV in r²SCAN+rVV10 (1.4% of their mean size), by 0.009 eV or less in HSE06-D3(BJ) and RPBE (under 1%), and by 0.031 eV in rev-vdW-DF2 (3%). In the 38 quickest of 64 cases that were repeated whole, r²SCAN+rVV10's values differed by a median 0.013 eV (1%). But three of those searches ended with another path or site, and had values up to fourfold, or 1.5 eV, apart.", "In 94 random steps of this kind, a second search with two to four times the tries found a path more than 0.1 eV lower, or one with no barrier, in 6, where barriers averaged 1.0 eV. Six slower ones hadn't ended, and neither search can find a mechanism that wasn't among its routes.", "In our DFT code, a finer k-mesh moved barriers and reaction energies by under 0.01 eV on average (under 1%), and by 0.17 eV at most.", "Energies are electronic ones, extrapolated to no smearing, with no zero-point, thermal or entropy terms and no spin–orbit coupling. They hold for this slab and coverage, and the slab's size wasn't varied for this case."], "reacting_bonds": {"site_and_mechanism": "the two groups join and leave", "bonds_to_form": ["Br160–H159"], "bonds_to_break": ["Si10–H159"], "bonds_free_to_break_or_stay": ["Si11–Br160"]}, "outcome": "No saddle was found. The atoms were dragged into the product's bonding, and fell out of it when they were let go. So as far as it was followed, the step needs only the rise to the products apart. The rest of the way to the gas wasn't calculated.", "values": [{"quantity": "rise with no saddle", "definition": "The energy of the products apart less that of the surface before the step. r²SCAN+rVV10 found no saddle on the way. The other methods didn't test for one.", "eV": {"r²SCAN+rVV10": 3.28, "HSE06-D3(BJ)": 3.3, "rev-vdW-DF2": 3.26, "RPBE": 2.84}, "agreement": "The slab's 3 methods with dispersion span 0.04 eV, or 1% of r²SCAN+rVV10's value.", "zero_point_term_to_add_eV": {"r²SCAN+rVV10": -0.08}}, {"quantity": "reaction energy", "definition": "The energy of the products apart less that of the surface before the step. It's negative where the step releases energy. The surface after is the lowest of 3 relaxed forms.", "eV": {"r²SCAN+rVV10": 3.28, "HSE06-D3(BJ)": 3.3, "rev-vdW-DF2": 3.26, "RPBE": 2.84}, "agreement": "The slab's 3 methods with dispersion agree on the sign, and span 0.04 eV, or 1% of r²SCAN+rVV10's value. RPBE, without dispersion, has the same sign as r²SCAN+rVV10.", "zero_point_term_to_add_eV": {"r²SCAN+rVV10": -0.08}}], "notes": ["HSE06-D3(BJ)'s exact exchange is on VASP's coarser grid (PRECFOCK = Fast). "], "states": {"about": "All of these are r²SCAN+rVV10's, unless a key names another method. An atom's number is its place in the cell, and a bonded neighbour is any atom within about 1.3 times the sum of the covalent radii, which at a saddle can be a mere contact. Energies count from the surface before the step, with any arriving gas far away. Stiff vibrations are the harmonic ones above 1300 cm⁻¹, of the atoms around the reacting bonds alone. An atom's moment is that within its Voronoi cell. A slab's gap and edges are those of the whole thin slab at its k-points, surface states and underside included, so they aren't the material's own. Those points omit Γ, so they can overstate even the slab's gap, and serve only to compare states. Where a molecule has no bound empty level, its LUMO is a state of its box. The dipole is the whole cell's, and is positive where its positive end is on top. Bader's charges are left out where their basins were doubtful, and on a slab with covalent bonds between like atoms, where their signs can mislead. Hirshfeld's are on another scale, and are usually several times smaller. ", "in_order": [{"state": "the surface before the step", "is": "a minimum", "energy_eV": 0.0, "lengths_Å": {"Br160–H159": 3.98, "Si10–H159": 1.49, "Si11–Br160": 2.25}, "stiff_vibrations_per_cm": [2156, 2163, 2165], "bonded_neighbours_Å": {"Si10": "H159 1.49, Si22 2.36, Si26 2.36, Si9 2.41", "Si11": "Br160 2.25, Si27 2.35, Si23 2.35, Si12 2.41", "H159": "Si10 1.49", "Br160": "Si11 2.25"}, "hirshfeld_charges_e": {"Si10": 0.07, "Si11": 0.08, "H159": -0.07, "Br160": -0.1}, "gap_eV": {"r²SCAN+rVV10": 1.96, "HSE06-D3(BJ)": 2.4}, "band_edges_from_the_vacuum_eV": {"r²SCAN+rVV10": {"highest_filled": -5.48, "lowest_empty": -3.51}, "HSE06-D3(BJ)": {"highest_filled": -5.73, "lowest_empty": -3.33}}, "dipole_e_Å": 0.07}, {"state": "the path's start", "is": "a minimum", "energy_eV": 0.0, "lengths_Å": {"Br160–H159": 3.96, "Si10–H159": 1.49, "Si11–Br160": 2.25}}, {"state": "the path's end", "is": "no minimum, but the point to which the atoms were dragged", "energy_eV": 3.16, "lengths_Å": {"Br160–H159": 1.42, "Si10–H159": 3.97, "Si11–Br160": 3.96}}, {"state": "the surface after the step", "is": "a minimum", "stiff_vibrations_per_cm": [2157, 2160], "bonded_neighbours_Å": {"Si10": "Si26 2.34, Si22 2.34, Si9 2.40", "Si11": "Si23 2.34, Si27 2.34, Si12 2.40"}, "hirshfeld_charges_e": {"Si10": 0.01, "Si11": 0.01}, "moments_muB": {"cell": 0.0, "Si11": -0.67, "Si10": 0.67}, "gap_eV": {"r²SCAN+rVV10": 1.23, "HSE06-D3(BJ)": 1.56}, "band_edges_from_the_vacuum_eV": {"r²SCAN+rVV10": {"highest_filled": -5.13, "lowest_empty": -3.9}, "HSE06-D3(BJ)": {"highest_filled": -5.32, "lowest_empty": -3.76}}, "dipole_e_Å": 0.19}, {"state": "the leaving gas", "is": "a molecule of HBr", "lengths_Å": {"Br160–H159": 1.42}, "stiff_vibrations_per_cm": [2649], "bonded_neighbours_Å": {"H159": "Br160 1.42", "Br160": "H159 1.42"}, "hirshfeld_charges_e": {"H159": 0.09, "Br160": -0.09}, "homo_lumo_gap_eV": {"r²SCAN+rVV10": 6.78, "HSE06-D3(BJ)": 7.31}}]}, "structures": {"about": "Positions in Å of the reacting groups and the atoms that hold them, with the vacuum along +z. The slab is periodic in its plane, so two bonded atoms may be printed a cell apart. The minima and saddles are r²SCAN+rVV10's.", "the path's start": "Si9 0.72 7.69 14.98; Si10 3.13 7.69 14.98; Si11 8.41 7.69 14.93; Si12 10.82 7.69 14.98; Si22 3.73 5.76 13.76; Si23 7.79 5.75 13.75; Si26 3.73 9.61 13.76; Si27 7.79 9.62 13.75; H159 3.66 7.69 16.38; Br160 7.56 7.68 17.02", "the surface after the step": "Si9 0.71 7.69 14.97; Si10 3.10 7.69 14.93; Si11 8.42 7.69 14.93; Si12 10.82 7.69 14.98; Si22 3.74 5.76 13.76; Si23 7.79 5.76 13.76; Si26 3.74 9.62 13.76; Si27 7.79 9.62 13.76"}, "run_times": ["relaxations with the learned potential PET-MAD and D3(BJ) (160 atoms): 31 s on 8 vCPUs (AMD EPYC).", "search for the step's paths with the learned potential PET-MAD and D3(BJ) (160 atoms): 1,464 s on 16 vCPUs (AMD EPYC).", "r²SCAN+rVV10 relaxation in VASP, with the learned potential PET-MAD choosing the steps, 6 runs (158 to 160 atoms): 490 to 3,096 s each on 32 vCPUs (AMD EPYC, Intel Xeon).", "r²SCAN+rVV10 single point in VASP, after a rough start in RPBE, 9 runs (158 to 160 atoms): 1,003 to 6,419 s each on 32 vCPUs (AMD EPYC, Intel Xeon).", "r²SCAN+rVV10 search for saddles and their ends in VASP, with the learned potential PET-MAD choosing the steps (160 atoms): 39,076 s on 32 vCPUs (Intel Xeon).", "r²SCAN+rVV10 relaxation of a molecule in VASP, with the learned potential PET-MAD choosing the steps (2 atoms): 73 s on 8 vCPUs (AMD EPYC).", "r²SCAN+rVV10 single point of a molecule in VASP, after a rough start in RPBE (2 atoms): 138 s on 8 vCPUs (Intel Xeon).", "rev-vdW-DF2 single point of a molecule in VASP, after a rough start in RPBE (2 atoms): 47 s on 8 vCPUs (AMD EPYC).", "RPBE single point of a molecule in VASP, after a rough start in RPBE (2 atoms): 20 s on 8 vCPUs (AMD EPYC).", "HSE06-D3(BJ) single point of a molecule in VASP, after a rough start in RPBE (2 atoms): 33 s on 8 vCPUs (Intel Xeon).", "rev-vdW-DF2 single point in VASP, after a rough start in RPBE, 2 runs (158 to 160 atoms): 506 to 963 s each on 16 vCPUs (AMD EPYC).", "RPBE single point in VASP, after a rough start in RPBE, 2 runs (158 to 160 atoms): 378 to 445 s each on 16 vCPUs (AMD EPYC).", "HSE06-D3(BJ) single point in VASP, after a rough start in RPBE, 2 runs (158 to 160 atoms): 1,877 to 3,867 s each on 32 vCPUs (AMD EPYC, Intel Xeon).", "r²SCAN+rVV10 force constants by finite differences in VASP, 2 runs (158 to 160 atoms): 11,460 to 16,321 s each on 32 vCPUs (AMD EPYC, Intel Xeon).", "r²SCAN+rVV10 force constants by finite differences in VASP (2 atoms): 409 s on 8 vCPUs (AMD EPYC)."]}